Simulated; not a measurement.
{"property": "segregation of a dopant, solute or vacancy to a planar fault", "host": "Rh", "host_structure": "fcc", "fault": "intrinsic stacking fault on (1 1 1)", "guest": "Cd on a site of Rh", "series": ["Guests on sites of Rh at the intrinsic stacking fault on (1 1 1) in fcc Rh"], "definition": "A segregation energy is that of the cell with the guest at a site, less that with it at the reference, 12.1 Å from the fault's middle. A negative one means that the fault binds the guest.", "method": "r²SCAN, with plane waves and PAW, in a fixed periodic cell of 132 sites, in which the faults lie 24 Å apart and the guest 9.3 Å from its images. The learned potential PET-MAD, which knows no charge, relaxed 15 starts, with the guest or its neighbours pushed off each site. r²SCAN relaxed every atom, from each ideal site, keeping each start's symmetry. The plane waves faded out smoothly about a cutoff of 450 eV, with Gaussian smearing of 0.2 eV, and energies are taken to zero width. It was relaxed on 4×4×1 k-points, and its energy is on 7×7×2. The DFT code's search for lower electronic states ran on each final structure, on the coarser mesh, and included magnetic ones. PBEsol and RPBE repeated the main sites as single points on r²SCAN's structures, at 360 and 360 eV. The structures were scaled by 0.995 for PBEsol and 1.014 for RPBE, which brings the pure host to that functional's own volume. There is no spin–orbit coupling, and no vibration or temperature. Neighbours are listed out to 3.28 Å, or to 1.22 times the nearest one's distance if that is more.", "known_errors": "No segregation energy has been checked directly. The changes that they imply in an intrinsic fault's energy missed their check against four measured alloys of Cu and Ag, with 5 to 10% of solute: all fell, as measured, but the median error was 75% (8 mJ/m²), and the three of Cu fell too far. Wider or longer cells, or denser k-meshes, moved the energies of ten substitutional solutes in nonmagnetic elemental metals by 0.005 eV (5%) on average, and at most by 0.02. Larger cells weren't tried in compounds. A search with three times the starts and no symmetry changed one of 13 cases drawn at random, none of them an interstitial, by over 0.01 eV. That was Ni in TiN, by 0.06, which can leave its site in several directions. A metal's expansion is an estimate, corrected by the finer mesh's stress and a guessed stiffness, and can differ by 0.05 Å from its relaxed structure's.", "segregation_energy_on_the_site_nearest_the_fault's_middle_eV": {"r2SCAN": -0.148, "PBEsol": -0.13, "RPBE": -0.121}, "agreement": "The methods agree on the sign. They span 0.027, or 20% of their mean size.", "sites": [{"height_ang": -1.11, "segregation_energy_eV": {"r2SCAN": -0.148, "PBEsol": -0.13, "RPBE": -0.121}, "r2SCAN": {"without_the_guest": {"stacking": "hexagonal", "neighbours_ang": "9 Rh at 2.687, 3 Rh at 2.702", "bader_charge_e": -0.01}, "neighbours_ang": "6 Rh at 2.735, 6 Rh at 2.743", "move_off_the_site_ang": 0.01, "bader_charge_e": 0.46, "segregation_on_the_coarser_mesh_eV": -0.201}}, {"height_ang": -3.3, "segregation_energy_eV": {"r2SCAN": -0.029, "PBEsol": -0.013, "RPBE": -0.015}, "r2SCAN": {"without_the_guest": {"stacking": "cubic", "neighbours_ang": "6 Rh at 2.684, 6 Rh at 2.688", "bader_charge_e": 0.01}, "neighbours_ang": "6 Rh at 2.729, 3 Rh at 2.740, 3 Rh at 2.745", "move_off_the_site_ang": 0.01, "bader_charge_e": 0.47, "segregation_on_the_coarser_mesh_eV": -0.073}}, {"height_ang": -5.49, "segregation_energy_eV": {"r2SCAN": 0.031}, "r2SCAN": {"without_the_guest": {"stacking": "cubic", "neighbours_ang": "3 Rh at 2.683, 9 Rh at 2.688", "bader_charge_e": 0.0}, "neighbours_ang": "6 Rh at 2.733, 6 Rh at 2.744", "move_off_the_site_ang": 0.0, "bader_charge_e": 0.46, "segregation_on_the_coarser_mesh_eV": 0.005}}, {"height_ang": -9.88, "segregation_energy_eV": {"r2SCAN": -0.005}, "r2SCAN": {"without_the_guest": {"stacking": "cubic", "neighbours_ang": "12 Rh at 2.688", "bader_charge_e": 0.0}, "neighbours_ang": "6 Rh at 2.732, 6 Rh at 2.743", "move_off_the_site_ang": 0.0, "bader_charge_e": 0.46, "segregation_on_the_coarser_mesh_eV": -0.02}}, {"height_ang": 12.07, "role": "the reference", "stands_at_eV": 0.0, "r2SCAN": {"without_the_guest": {"stacking": "cubic", "neighbours_ang": "12 Rh at 2.688", "bader_charge_e": 0.0}, "neighbours_ang": "6 Rh at 2.733, 6 Rh at 2.743", "move_off_the_site_ang": 0.0, "bader_charge_e": 0.46}}], "change_in_the_fault's_energy_for_each_percent_of_those_sites_mJ_per_m2": {"about": "It's an estimate for dilute guests spread at random, with no segregation. One part sums the energies on the 6 atomic planes of Rh nearest the fault, and is uncertain by about 0.8, from the reference alone. The other is from the fault's own stress, as each per cent changes the lattice by +0.116%, taken as alike along all axes.", "r2SCAN": -9.2, "its_parts": {"from_the_sites": -7.4, "from_the_lattice": -1.8}}, "relaxation_volume_at_the_reference_from_the_cell's_pressure_r2SCAN_ang3": 4.8, "clean_fault_r2SCAN": {"energy_mJ_per_m2": 248, "expansion_along_the_normal_ang": 0.0, "volume_for_each_site_ang3": 13.73}, "perfect_crystal_r2SCAN": {"space_group": "Fm-3m (225)", "unstrained_cell_to_which_the_indices_refer": {"a_ang": 3.801, "b_ang": 3.801, "c_ang": 3.801, "alpha": 90.0, "beta": 90.0, "gamma": 90.0}, "bulk_modulus_at_fixed_shape_and_sites_GPa": 281}, "structures_r2SCAN": {"about": "The atoms are those nearest the guest, in Å from it, with z along the fault's normal.", "cell_ang": [[8.063, -4.655, 0.0], [0.0, 9.311, 0.0], [0.0, 0.0, 24.144]], "at_a_height_of_-1.11_ang": ["Cd 0.000 0.000 0.000", "Rh 1.363 2.371 -0.009", "Rh 2.735 -0.005 -0.009", "Rh -1.372 -2.366 -0.009", "Rh 1.372 -2.366 -0.009", "Rh -2.735 -0.005 -0.009", "Rh -1.363 2.371 -0.009", "Rh 1.367 0.789 -2.242", "Rh 0.000 -1.578 -2.242", "Rh -1.367 0.789 -2.242", "Rh 1.372 0.792 2.240", "Rh 0.000 -1.585 2.240", "Rh -1.372 0.792 2.240", "Rh -2.677 -1.546 -2.200", "Rh 2.677 -1.546 -2.200", "Rh 0.000 3.092 -2.200", "Rh -2.681 -1.548 2.203", "Rh 2.681 -1.548 2.203", "Rh 0.000 3.096 2.203", "Rh 0.000 0.000 4.386", "Rh 4.029 2.326 -0.007", "Rh 0.000 -4.652 -0.007", "Rh -4.029 2.326 -0.007", "Rh 1.342 -3.882 -2.208", "Rh -2.691 3.104 -2.208", "Rh 1.345 -3.881 2.209", "Rh -2.688 3.106 2.209", "Rh -1.345 -0.776 -4.401", "Rh 0.000 1.553 -4.401", "Rh 1.345 -0.776 -4.401"], "at_the_reference": ["Cd 0.000 0.000 0.000", "Rh 1.366 2.367 0.000", "Rh 2.733 0.000 0.000", "Rh -1.366 -2.367 0.000", "Rh 1.366 -2.367 0.000", "Rh -2.733 0.000 0.000", "Rh -1.366 2.367 0.000", "Rh 1.367 0.789 -2.243", "Rh -1.367 -0.789 2.243", "Rh 1.367 -0.789 2.243", "Rh 0.000 -1.579 -2.243", "Rh 0.000 1.579 2.243", "Rh -1.367 0.789 -2.243", "Rh 2.678 1.546 2.192", "Rh -2.678 -1.546 -2.192", "Rh 0.000 -3.092 2.192", "Rh 2.678 -1.546 -2.192", "Rh -2.678 1.546 2.192", "Rh 0.000 3.092 -2.192", "Rh 4.032 2.328 0.000", "Rh 0.000 4.655 0.000", "Rh 4.032 -2.328 0.000", "Rh 2.693 -3.104 2.201", "Rh 1.342 -3.884 -2.201", "Rh -1.342 3.884 2.201", "Rh -2.693 3.104 -2.201", "Rh 1.345 0.777 4.402", "Rh -1.345 -0.777 -4.402", "Rh 0.000 -1.553 4.402", "Rh 1.345 -0.777 -4.402"]}, "run_times": ["r²SCAN relaxation of the perfect crystal, in the DFT code (1 atoms): 13 s on 8 vCPUs (AMD EPYC).", "r²SCAN relaxation of a fault, with single points of it and of the perfect crystal, in the DFT code (11 atoms): 267 s on 16 vCPUs (AMD EPYC).", "a search of a guest's sites and forms on the learned potential PET-MAD (132 atoms): 70 s on 16 vCPUs (AMD EPYC).", "r²SCAN runs of the wide cell without a guest, in the DFT code, 2 runs (132 atoms): 106 to 260 s each on 16 vCPUs (AMD EPYC, Intel Xeon).", "r²SCAN relaxation and single point of a guest at one site, in the DFT code, 5 runs (132 atoms): 1,302 to 2,560 s each on 16 vCPUs (AMD EPYC, Intel Xeon).", "PBEsol search for the perfect crystal's volume, in the DFT code (1 atoms): 7 s on 8 vCPUs (AMD EPYC).", "PBEsol single points on r²SCAN's structures, in the DFT code, 3 runs (132 atoms): 506 to 909 s each on 16 vCPUs (AMD EPYC, Intel Xeon).", "RPBE search for the perfect crystal's volume, in the DFT code (1 atoms): 8 s on 8 vCPUs (AMD EPYC).", "RPBE single points on r²SCAN's structures, in the DFT code, 3 runs (132 atoms): 527 to 1,006 s each on 16 vCPUs (AMD EPYC)."]}